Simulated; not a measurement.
{"formula": "Cs2SrSn2Se4", "space_group": "C2/m", "property": "effective masses", "method": {"name": "r²SCAN+rVV10 without spin–orbit coupling or phonons, as the bare bands' conductivity masses, averaged over each edge's carriers at 300 K", "program": "The DFT code and BoltzTraP2 26.3.1", "known_error": "In our tests against HSE06 with spin–orbit coupling, r²SCAN's mean masses were 8% off for the electrons of 12 semiconductors and 13% off for the holes of nine, which were mostly too light."}, "notes": ["A carrier's mass is the harmonic mean over directions.", "The distance to the next band is the least at one k-point, among the states within 0.1 eV of the edge.", "Spin–orbit coupling on its heavy atoms can change the masses markedly.", "Coordinates of k are in the reciprocal axes of the conventional cell."], "caution": "The crystal's structure or ground state is in some doubt; see the notes after the results.", "values": {"electron_mass_mₑ": 0.37, "electron_masses_by_direction_mₑ": {"along b": 0.16, "at 3° from the normal to the ab plane": 0.61, "at 3° from a": 2.9}, "electron_density_of_states_mass_mₑ": 0.73, "effective_density_of_conduction_states_at_300_K_per_cm3": 1.6e+19, "conduction_bottom_at": "Γ", "distance_to_the_next_conduction_band_eV": 0.76, "hole_mass_mₑ": 0.65, "hole_masses_by_direction_mₑ": {"along b": 0.28, "at 11° from a": 1.1, "at 11° from the normal to the ab plane": 7.8}, "hole_density_of_states_mass_mₑ": 2.3, "effective_density_of_valence_states_at_300_K_per_cm3": 8.9e+19, "valence_top_at": "near k = (0.08, 0.1, 0.02)", "distance_to_the_next_valence_band_eV": 1.0}, "structure": {"cell": {"a": 18.177, "b": 4.234, "c": 9.081, "beta": 117.82}, "sites": [["Cs", "4i", 0.1169, 0, 0.5438], ["Sr", "2a", 0, 0, 0], ["Sn", "4i", 0.3038, 0, 0.951], ["Se", "4i", 0.1875, 0, 0.2407], ["Se", "4i", 0.4554, 0, 0.1999]], "relaxed_in": "r²SCAN+rVV10", "starting_structure": "a calculated one from the Alexandria database"}, "ground_state": {"method": "r²SCAN+rVV10", "program": "dft", "energy_above_hull_meV_per_atom": 11, "magnetic_order": "none"}, "notes_on_the_results": {"notes": ["The remaining notes are on the crystal's structure and ground state.", "At its size, the gap in r²SCAN+rVV10 is typically 20 to 40% too narrow, by our tests, and can be under half the real one."]}, "run_times": {"this_property": ["r²SCAN+rVV10 single point with band energies, 5 runs (9 atoms, 36 k-points): from 9 s (bands at 58 k-points) to 22 s (bands at 320 k-points) on 16 vCPUs (Intel Xeon), summing to 77 s.", "r²SCAN+rVV10 single point with band energies, 2 runs (9 atoms, 36 k-points): 10 s (bands at 1 k-point) and 16 s (bands at 19 k-points) on 4 vCPUs (Intel Xeon).", "BoltzTraP2, band interpolation and Boltzmann transport (9 atoms, 2 bands, 557 irreducible k-points): 22 s on 4 vCPUs (AMD EPYC).", "Together these used 24 vCPU-minutes."]}}